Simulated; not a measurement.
{"formula": "K2Ni2TeO6", "space_group": "C2/m", "property": "band gap", "method": {"name": "HSE06, without phonons or spin–orbit coupling, but for the values that name the coupling", "program": "dft", "known_error": "In our tests on 44 magnetic insulators of 3d metals, HSE06 missed the measured gap, mostly an edge of absorption, by 0.7 eV on average, and was usually too wide."}, "notes": ["Whether the gap is direct is judged in the zone of the magnetic cell, which is twice as large as the crystal's primitive cell and folds its bands.", "Excitations within a partly filled d shell can absorb light far below this gap.", "That is with the moments along c, and is only an estimate, since a magnet's band edges may be other states in the two methods.", "The remaining notes are on the crystal's structure and ground state.", "r²SCAN+U can choose the wrong magnetic order, or give one to a crystal that really has none."], "values": {"band_gap_eV": 4.19, "gap_type": "direct", "least_direct_gap_eV": 4.19, "band_gap_with_spin_orbit_eV": 4.19, "sizes_of_the_largest_moments_within_atomic_spheres_μB": {"Ni": 1.71}}, "structure": {"cell": {"a": 5.302, "b": 9.132, "c": 6.496, "beta": 108.48}, "sites": [["K", "4g", 0, 0.1754, 0], ["Ni", "4h", 0, 0.334, 0.5], ["Te", "2c", 0, 0, 0.5], ["O", "4i", 0.2445, 0, 0.3308], ["O", "8j", 0.2193, 0.156, 0.6712]], "relaxed_in": "r²SCAN+U (U = 2.4 eV on Ni)", "starting_structure": "a calculated one from the Alexandria database"}, "ground_state": {"method": "r²SCAN+U", "program": "dft", "energy_above_hull_meV_per_atom": 0, "band_gap_eV": 3.15, "band_gap_with_spin_orbit_eV": 3.15, "magnetic_order": "antiferromagnetic"}, "notes_on_the_results": {"notes": ["Spin–orbit coupling doesn't change the gap in r²SCAN+U on this structure, and so is taken not to change HSE06's."]}, "run_times": {"this_property": ["HSE06 single point with band energies (22 atoms, 24 k-points, bands at 4 k-points, spin-polarised): 28 s on 16 vCPUs (AMD EPYC)."]}}